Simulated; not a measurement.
{"material": "amorphous Zr₅₂Ta₂₅Al₂₃ oxide", "family": "optical oxide films and glasses", "design": {"base": "Zr", "second": "Ta", "second_percent": 25, "third": "Al", "third_percent": 23, "fourth": null, "fourth_percent": 0}, "nominal_atomic_percent": {"Al": 7.64, "O": 66.78, "Ta": 8.31, "Zr": 17.28}, "method": "One cell of this glass, which learned potentials quenched from the melt and DFT then relaxed. One cell's values scatter about the glass's. Springs kept the hot anions from pairing. So fast a quench leaves more disorder than a real glass has, and the composition may really crystallise or unmix. VASP then calculated the cells in r²SCAN+rVV10 at one k-point, without spin. A cell counts as relaxed if no force is over 0.15 eV/Å. A learned potential proposes how the ions follow a strain or a field, and directions in which it slides are pinned. That can leave one cell's modulus a fifth too high. The moduli are Voigt's averages, an upper bound. Neighbours are counted within 1.32 times the cation's usual distance to its three nearest anions, and their means are over the cations. The mean bond length averages each kind of bond's median. The formation energy is from the elements' crystals and molecules, whose runs had their own cutoff and k-meshes, with no correction. The electrons' responses are plain r²SCAN's. The spectrum is of independent electrons on a finer mesh, with the empty bands raised by HSE06's shift. Tauc's line is fitted where α is 30,000 to 200,000 per cm, and no gap is given where it ends well below the cells' lowest transitions. The index is at 633 nm, from ε∞ in a finite field, with that spectrum's dispersion.", "check_against_measurements": {"summary": "Against measurements on dense films and bulk glasses of oxides and oxynitrides, this method's mean error, and its root-mean-square error in a change, were: density 1% low and 5% (45 cases); Young's modulus 18% low and 21% (29 cases); index 1% high and 3% (34 cases); dielectric constant κ 3% low and 37% (76 cases); Tauc gap 13% low and 23% (31 cases, and 1 with no value). Over amorphous materials of all sorts, they were 1% high and 2% for 50 bond lengths, and 1% high and 13% for 53 coordination numbers. No formation energy or thermal conductivity was compared.", "properties": {"density": {"bar": "met", "least_change_taken_as_resolved": "12%"}, "Young's modulus": {"bar": "missed, with an error in a change of 21% (23% among films), against a bar of 11% and 64% for predicting no change", "least_change_taken_as_resolved": "26%"}, "refractive index": {"bar": "missed, with an error in a change of 4.1% among films, against a bar of 3.5% and 19% for predicting no change", "least_change_taken_as_resolved": "7%"}, "dielectric constant κ": {"bar": "missed, with an error in a change of 37% (45% among films), against a bar of 15% and 90% for predicting no change", "least_change_taken_as_resolved": "57%"}, "Tauc gap": {"bar": "missed, with an error in a change of 23%, against a bar of 9% and 39% for predicting no change", "least_change_taken_as_resolved": "26%"}, "mean bond length": {"bar": "missed, with an error in a change of 2.7% among films, against a bar of 2% and 22% for predicting no change", "least_change_taken_as_resolved": "4%"}, "mean coordination number": {"bar": "missed, with an error in a change of 13% (15% among films), against a bar of 10% and 69% for predicting no change", "least_change_taken_as_resolved": "17%"}}}, "known_limit": "In the comparison with measurements, five of nine films with much La or Zr had a calculated κ of 1.6 to 1.8 times the measured one, though two of LaLuO₃ had a third too little. So a rise in κ that comes from adding either may not be real.", "atoms_in_the_cell": {"Al": 7, "O": 67, "Ta": 9, "Zr": 17}, "density_g_per_cm3": 5.945, "youngs_modulus_gpa": 106.449, "mean_coordination": 5.909, "mean_bond_length_angstrom": 2.034, "formation_energy_ev_per_atom": -3.381, "bulk_modulus_gpa": 94.636, "shear_modulus_gpa": 40.551, "failures": [], "structure_from_the_learned_potential": {"cubic_cell_side_angstrom": 10.835, "positions_angstrom": {"Al": [[5.164, 1.797, 10.591], [10.696, 8.84, 10.769], [1.58, 6.972, 9.059], [10.59, 9.525, 3.123], [6.492, 1.381, 8.181], [8.061, 4.62, 3.718], [7.388, 5.623, 6.319]], "O": [[7.878, 5.711, 0.519], [3.449, 4.189, 8.569], [7.552, 0.755, 9.505], [7.818, 1.504, 6.876], [5.385, 8.224, 3.756], [0.266, 7.034, 2.716], [4.879, 6.508, 7.507], [3.593, 9.505, 2.049], [9.264, 9.387, 7.61], [8.57, 6.956, 6.563], [0.395, 7.4, 6.081], [1.121, 3.653, 2.308], [10.121, 5.191, 1.28], [0.702, 5.183, 4.826], [8.493, 4.513, 5.457], [2.012, 1.815, 8.535], [2.498, 5.688, 3.16], [0.293, 0.386, 3.165], [3.581, 9.748, 5.629], [0.348, 0.376, 6.138], [10.377, 10.437, 10.067], [3.445, 6.953, 5.101], [6.119, 2.957, 0.9], [8.735, 1.083, 4.636], [0.257, 1.778, 0.607], [9.371, 7.641, 10.423], [5.248, 3.849, 6.451], [1.321, 9.168, 3.997], [0.888, 3.624, 9.756], [6.775, 9.456, 5.676], [2.687, 1.854, 3.947], [8.711, 1.104, 1.306], [1.392, 5.687, 7.799], [6.292, 6.509, 5.242], [4.701, 6.206, 1.714], [1.45, 8.374, 0.672], [6.392, 4.782, 3.09], [3.055, 1.164, 6.317], [8.543, 3.163, 2.848], [6.817, 10.6, 3.299], [10.052, 1.282, 8.309], [9.263, 8.984, 4.112], [9.972, 9.05, 1.551], [8.552, 6.308, 3.495], [3.917, 3.995, 4.042], [0.186, 2.662, 4.51], [4.894, 9.108, 7.757], [2.219, 10.001, 8.045], [5.361, 5.624, 9.945], [3.528, 2.495, 0.166], [0.373, 8.292, 8.945], [7.16, 4.999, 7.904], [10.71, 3.642, 7.074], [3.097, 7.765, 9.584], [9.003, 3.098, 10.086], [2.42, 3.562, 6.063], [5.53, 0.918, 6.63], [9.716, 5.908, 8.479], [5.021, 8.831, 0.058], [6.042, 1.898, 4.255], [5.689, 0.545, 1.06], [4.814, 0.659, 9.078], [7.168, 7.913, 8.893], [1.048, 6.011, 10.44], [2.391, 0.056, 10.63], [5.868, 2.844, 9.077], [7.323, 8.159, 2.074]], "Ta": [[3.834, 10.725, 7.556], [8.924, 7.756, 8.436], [9.194, 1.232, 10.194], [1.871, 1.95, 10.407], [5.36, 4.555, 8.222], [3.054, 9.223, 0.293], [1.894, 3.803, 4.099], [1.788, 3.77, 7.872], [7.049, 0.492, 5.248]], "Zr": [[5.18, 7.565, 9.216], [7.576, 8.074, 4.205], [10.338, 5.656, 6.439], [5.66, 9.424, 2.003], [1.492, 7.192, 4.474], [9.05, 7.112, 1.643], [10.362, 2.131, 2.575], [4.69, 5.91, 3.647], [6.143, 5.002, 0.954], [9.819, 1.96, 6.266], [9.979, 4.823, 10.15], [4.868, 8.147, 5.901], [1.89, 0.182, 4.786], [4.345, 2.46, 5.364], [6.991, 1.671, 2.274], [0.18, 10.281, 8.042], [1.199, 5.719, 1.577]]}}, "structure_relaxed_by_dft": {"cubic_cell_side_angstrom": 10.744, "positions_angstrom": {"Al": [[5.161, 1.628, 10.606], [10.67, 8.779, 10.57], [1.503, 6.875, 9.065], [10.541, 9.628, 3.056], [6.472, 1.206, 8.228], [7.874, 4.647, 3.769], [6.898, 5.57, 6.456]], "O": [[7.71, 5.761, 0.439], [3.592, 4.089, 8.333], [7.608, 0.684, 9.51], [7.733, 1.448, 6.887], [5.445, 8.225, 3.776], [0.247, 6.953, 2.681], [5.349, 6.409, 7.416], [3.576, 8.762, 2.236], [9.229, 9.482, 7.484], [8.155, 7.01, 6.489], [0.016, 7.429, 5.852], [1.076, 3.68, 2.253], [9.95, 5.31, 1.142], [0.654, 5.214, 4.808], [8.21, 4.524, 5.519], [2.203, 0.266, 8.805], [2.404, 5.677, 3.083], [0.317, 0.547, 3.148], [3.956, 10.058, 5.379], [0.244, 0.561, 5.99], [10.451, 10.436, 9.954], [3.344, 7.068, 5.059], [6.013, 2.888, 0.99], [8.542, 1.207, 4.577], [0.311, 1.836, 0.568], [9.317, 7.584, 10.264], [5.581, 3.981, 6.443], [1.313, 9.183, 3.935], [1.485, 2.765, 9.079], [6.763, 9.389, 5.768], [2.667, 1.951, 4.084], [8.692, 1.186, 1.309], [1.638, 5.973, 7.55], [6.118, 6.449, 5.087], [4.578, 6.185, 1.623], [1.345, 7.695, 0.481], [6.267, 4.839, 3.058], [2.967, 1.44, 6.537], [8.4, 3.256, 2.836], [6.756, 10.503, 3.366], [10.034, 1.362, 8.208], [9.2, 8.926, 3.907], [10.071, 9.054, 1.465], [8.534, 6.269, 3.557], [3.905, 4.092, 4.085], [0.1, 2.816, 4.47], [4.589, 8.957, 7.714], [2.043, 9.716, 6.776], [5.266, 5.541, 9.907], [3.485, 2.151, 0.217], [0.518, 8.348, 8.847], [7.36, 4.941, 8.164], [10.611, 3.805, 7.05], [3.126, 7.484, 9.536], [9.076, 3.184, 9.975], [2.422, 3.753, 6.011], [5.424, 0.958, 6.717], [9.766, 6.127, 8.211], [4.946, 8.77, 0.066], [5.887, 1.923, 4.287], [5.697, 0.458, 1.147], [4.864, 0.546, 9.077], [7.096, 8.116, 8.89], [0.932, 5.417, 9.991], [2.249, 10.368, 0.46], [5.937, 2.704, 9.155], [7.282, 8.102, 2.059]], "Ta": [[3.698, 10.703, 7.506], [8.783, 7.871, 8.216], [9.265, 1.286, 10.07], [1.908, 1.443, 10.358], [5.481, 4.373, 8.367], [3.02, 8.705, 0.496], [1.852, 3.862, 4.052], [1.763, 4.117, 7.743], [6.9, 0.525, 5.273]], "Zr": [[5.17, 7.513, 9.111], [7.547, 8.012, 4.308], [9.94, 5.658, 6.195], [5.649, 9.283, 2.019], [1.356, 7.195, 4.429], [9.068, 7.194, 1.724], [10.25, 2.24, 2.538], [4.549, 5.993, 3.597], [6.032, 4.934, 1.023], [9.679, 2.079, 6.22], [9.269, 5.125, 9.94], [4.818, 8.202, 5.804], [1.948, 0.168, 4.891], [4.305, 2.62, 5.468], [6.982, 1.641, 2.357], [0.363, 10.256, 7.836], [1.137, 5.65, 1.374]]}}, "run_times": ["melt and quench on the learned potential PET-MAD-S 1.6 (with VASP's single points, to correct its pressure), 6 runs (99 to 102 atoms): 6,328 to 7,363 s each on 4 vCPUs (AMD EPYC).", "r²SCAN+rVV10 relaxation in VASP, 6 runs (99 to 102 atoms): 435 to 997 s each on 16 vCPUs (AMD EPYC, Intel Xeon).", "r²SCAN response to a field in VASP, 4 runs (99 to 102 atoms): 1,849 to 2,723 s each on 16 vCPUs (AMD EPYC).", "r²SCAN+rVV10 force constants in VASP, 4 runs (99 to 102 atoms): 442 to 719 s each on 16 vCPUs (AMD EPYC, Intel Xeon).", "r²SCAN+rVV10 elastic constants in VASP, 6 runs (99 to 102 atoms): 769 to 2,675 s each on 16 vCPUs (AMD EPYC).", "HSE06 levels in VASP, 4 runs (99 to 102 atoms): 205 to 414 s each on 16 vCPUs (AMD EPYC, Intel Xeon).", "r²SCAN optical spectrum in VASP, 4 runs (99 to 102 atoms): 662 to 1,286 s each on 16 vCPUs (AMD EPYC)."]}